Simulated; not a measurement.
{"formula": "Nb4Zn2C", "space_group": "Fd-3m", "property": "phonon spectrum", "method": {"name": "harmonic phonons by finite displacements in r²SCAN", "program": "Our DFT code for the forces and phonopy 4.13 for the interpolation, with our own scripts for the force constants and sums", "known_error": "In our tests of r²SCAN, 11 of 136 crystals with a measured structure had an imaginary mode, and in 7 crystals whose lowest mode was at 20i to 73i cm⁻¹, VASP's lay within 9 cm⁻¹ of it."}, "notes": ["The force constants are from frozen waves at 3 distinct wavevectors, on a superlattice that is at least 16 Å across. The softest waves were calculated again with more k-points.", "The electrons are smeared by 0.15 eV, which weakens any anomaly that comes from the Fermi surface.", "The zone's boundary is listed only where a wave doubles the cell.", "In a metal an imaginary mode can depend on the functional: in our test on a compound without moments, one of about 70i cm⁻¹ in r²SCAN was a real 75 in PBEsol.", "The k-points can move a metal's low modes far: in our tests a denser mesh raised one by half in one metal, and made a large imaginary one real in another.", "The dispersion's lines are in the reciprocal axes of the conventional cell, and run from Γ up to the wave that doubles the primitive cell. A point with * is interpolated, which is least sure for the lowest branches, and can make a real mode imaginary.", "A negative frequency is an imaginary one."], "caution": "Some of these results are doubtful; see the notes after them.", "structure": {"origin_choice": 2, "cell": {"a": 11.873}, "sites": [["Nb", "16c", 0, 0, 0], ["Nb", "48f", 0.4352, 0.125, 0.125], ["Zn", "32e", 0.2141, 0.2141, 0.2141], ["C", "16d", 0.5, 0.5, 0.5]], "relaxed_in": "r²SCAN", "starting_structure": "a calculated one from the Materials Project"}, "values": {"has_imaginary_modes": true, "most_imaginary_frequency_cm-1": -18, "most_imaginary_at": "X", "highest_frequency_cm-1": 595, "optical_frequencies_at_gamma_cm-1": [73, 78, 78, 78, 78, 78, 117, 117, 117, 128, 128, 133, 133, 133, 133, 133, 139, 139, 139, 153, 153, 153, 155, 155, 155, 156, 167, 167, 167, 167, 175, 175, 175, 180, 180, 180, 193, 193, 193, 199, 199, 199, 200, 200, 205, 217, 217, 217, 232, 232, 232, 232, 232, 232, 234, 234, 234, 246, 246, 250, 250, 250, 257, 257, 257, 263, 294, 294, 294, 495, 495, 495, 540, 540, 540, 568, 568, 568, 579, 595, 595], "frequencies_at_zone_boundary_cm-1": {"X": [-18, -18, 62, 62, 79, 79, 104, 104, 111, 111, 114, 114, 128, 128, 131, 131, 134, 134, 142, 142, 147, 147, 148, 148, 154, 154, 165, 165, 168, 168, 168, 168, 168, 168, 179, 179, 179, 179, 180, 180, 185, 185, 201, 201, 204, 204, 209, 209, 212, 212, 216, 216, 223, 223, 232, 232, 234, 234, 241, 241, 247, 247, 252, 252, 256, 256, 256, 256, 279, 279, 292, 292, 514, 514, 548, 548, 548, 548, 557, 557, 563, 563, 580, 580], "L": [45, 47, 47, 71, 73, 73, 84, 84, 109, 109, 115, 123, 123, 127, 127, 131, 133, 133, 137, 142, 145, 145, 145, 149, 149, 152, 155, 161, 163, 163, 170, 170, 172, 174, 174, 180, 186, 188, 188, 194, 194, 195, 197, 197, 199, 199, 199, 204, 204, 222, 222, 222, 226, 228, 228, 235, 235, 239, 241, 241, 243, 246, 246, 247, 247, 256, 256, 258, 279, 284, 292, 292, 496, 524, 524, 548, 548, 556, 556, 557, 562, 574, 584, 584]}, "dispersion_cm-1": {"(ζ, 0, 0)": {"ζ = 0": [0, 0, 0, 73, 78, 78, 78, 78, 78, 117, 117, 117, 128, 128, 133, 133, 133, 133, 133, 139, 139, 139, 153, 153, 153, 155, 155, 155, 156, 167, 167, 167, 167, 175, 175, 175, 179, 179, 179, 193, 193, 193, 199, 199, 199, 200, 200, 205, 217, 217, 217, 232, 232, 232, 232, 232, 232, 234, 234, 234, 245, 245, 250, 250, 250, 257, 257, 257, 263, 294, 294, 294, 495, 495, 495, 540, 540, 540, 568, 568, 568, 579, 595, 595], "ζ = 1/2*": [31, 31, 62, 67, 67, 72, 87, 88, 88, 114, 116, 116, 127, 128, 131, 132, 132, 132, 138, 140, 140, 150, 151, 151, 151, 158, 161, 161, 162, 163, 168, 168, 170, 174, 175, 175, 179, 179, 180, 184, 193, 193, 198, 199, 203, 203, 206, 213, 213, 214, 217, 221, 226, 231, 231, 232, 232, 232, 239, 245, 245, 245, 249, 249, 251, 256, 256, 257, 272, 288, 293, 293, 504, 504, 512, 542, 542, 548, 565, 565, 573, 574, 581, 589], "ζ = 1": [-18, -18, 62, 62, 79, 79, 104, 104, 111, 111, 114, 114, 128, 128, 131, 131, 134, 134, 142, 142, 147, 147, 148, 148, 154, 154, 165, 165, 168, 168, 168, 168, 168, 168, 179, 179, 179, 179, 180, 180, 185, 185, 201, 201, 204, 204, 209, 209, 212, 212, 216, 216, 223, 223, 232, 232, 234, 234, 241, 241, 247, 247, 252, 252, 256, 256, 256, 256, 279, 279, 292, 292, 514, 514, 548, 548, 548, 548, 557, 557, 563, 563, 580, 580]}, "(ζ, ζ, 0)": {"ζ = 0": [0, 0, 0, 73, 78, 78, 78, 78, 78, 117, 117, 117, 128, 128, 133, 133, 133, 133, 133, 139, 139, 139, 153, 153, 153, 155, 155, 155, 156, 167, 167, 167, 167, 175, 175, 175, 179, 179, 179, 193, 193, 193, 199, 199, 199, 200, 200, 205, 217, 217, 217, 232, 232, 232, 232, 232, 232, 234, 234, 234, 245, 245, 250, 250, 250, 257, 257, 257, 263, 294, 294, 294, 495, 495, 495, 540, 540, 540, 568, 568, 568, 579, 595, 595], "ζ = 1/2*": [36, 45, 51, 60, 71, 81, 86, 95, 106, 112, 114, 116, 125, 126, 127, 128, 135, 136, 136, 141, 142, 146, 151, 151, 155, 156, 162, 162, 163, 166, 166, 166, 170, 174, 175, 176, 179, 181, 186, 189, 194, 195, 195, 198, 198, 200, 202, 209, 213, 218, 219, 223, 224, 227, 229, 234, 236, 236, 239, 241, 246, 246, 247, 249, 251, 255, 257, 258, 277, 286, 292, 293, 504, 514, 527, 540, 542, 556, 557, 567, 570, 572, 580, 583], "ζ = 1": [-18, -18, 62, 62, 79, 79, 104, 104, 111, 111, 114, 114, 128, 128, 131, 131, 134, 134, 142, 142, 147, 147, 148, 148, 154, 154, 165, 165, 168, 168, 168, 168, 168, 168, 179, 179, 179, 179, 180, 180, 185, 185, 201, 201, 204, 204, 209, 209, 212, 212, 216, 216, 223, 223, 232, 232, 234, 234, 241, 241, 247, 247, 252, 252, 256, 256, 256, 256, 279, 279, 292, 292, 514, 514, 548, 548, 548, 548, 557, 557, 563, 563, 580, 580]}, "(ζ, ζ, ζ)": {"ζ = 0": [0, 0, 0, 73, 78, 78, 78, 78, 78, 117, 117, 117, 128, 128, 133, 133, 133, 133, 133, 139, 139, 139, 153, 153, 153, 155, 155, 155, 156, 167, 167, 167, 167, 175, 175, 175, 179, 179, 179, 193, 193, 193, 199, 199, 199, 200, 200, 205, 217, 217, 217, 232, 232, 232, 232, 232, 232, 234, 234, 234, 245, 245, 250, 250, 250, 257, 257, 257, 263, 294, 294, 294, 495, 495, 495, 540, 540, 540, 568, 568, 568, 579, 595, 595], "ζ = 1/4*": [40, 40, 59, 65, 66, 66, 83, 83, 85, 115, 115, 116, 126, 126, 129, 129, 134, 134, 136, 140, 140, 145, 152, 152, 153, 154, 158, 163, 163, 163, 170, 170, 173, 173, 173, 174, 179, 179, 187, 188, 188, 189, 198, 198, 199, 204, 208, 208, 212, 219, 219, 224, 225, 225, 236, 237, 237, 237, 239, 239, 241, 244, 244, 250, 250, 256, 256, 257, 272, 290, 293, 293, 496, 508, 508, 542, 542, 547, 567, 567, 568, 576, 589, 589], "ζ = 1/2": [45, 47, 47, 71, 73, 73, 84, 84, 109, 109, 115, 123, 123, 127, 127, 131, 133, 133, 137, 142, 145, 145, 145, 149, 149, 152, 155, 161, 163, 163, 170, 170, 172, 174, 174, 180, 186, 188, 188, 194, 194, 195, 197, 197, 199, 199, 199, 204, 204, 222, 222, 222, 226, 228, 228, 235, 235, 239, 241, 241, 243, 246, 246, 247, 247, 256, 256, 258, 279, 284, 292, 292, 496, 524, 524, 548, 548, 556, 556, 557, 562, 574, 584, 584]}}, "density_of_states": {"bin_width_cm-1": 40, "percent_of_modes": [2, 4, 8, 18, 20, 17, 12, 4, 0, 0, 0, 0, 2, 6, 6], "percent_imaginary": 0.1}, "mean_frequency_cm-1": null, "zero_point_energy_meV_per_atom": null, "vibrational_entropy_J_per_K_mol_atoms": null, "isochoric_heat_capacity_J_per_K_mol_atoms": null}, "ground_state": {"method": "r²SCAN", "program": "our DFT code", "energy_above_hull_meV_per_atom": 74, "magnetic_order": "none"}, "notes_on_the_results": {"notes": ["There are imaginary modes at 1 of the 3 wavevectors that were calculated. The lowest calculated mode is 18i cm⁻¹ at X. It has 51% of its kinetic energy on Zn and 48% on Nb. Zn moves furthest. So the crystal, as calculated, would probably distort at 0 K, unless zero-point motion prevents it. Heat can make such a structure stable, which harmonic phonons can't show.", "The sums over the modes don't count as values, since they need every mode to be real. With every imaginary mode taken as a real one of the same size, the sums over the zone give a mean frequency of 231 cm⁻¹, a zero-point energy of 43.0 meV per atom, and at 298 K an entropy of 28.2 and a heat capacity of 22.0 J/(K·mol of atoms). The lowest gap in the spectrum runs from 294 to 495 cm⁻¹."]}, "run_times": {"this_property": ["Our DFT code, r²SCAN single point, 34 runs: from 13 s (28 atoms, 6×6×6 k-mesh) to 8.9 min (56 atoms, 256 k-points) on 16 vCPUs, summing to 2.0 h.", "phonopy, phonon spectrum and thermal properties from given force constants (28 atoms): 2 s on 4 vCPUs (AMD EPYC).", "phonopy, phonon density of states from given force constants (28 atoms): 1 s on 4 vCPUs (AMD EPYC).", "phonopy, phonon dispersion from given force constants (28 atoms): 1 s on 4 vCPUs (AMD EPYC).", "Together these used 32 vCPU-hours."]}}